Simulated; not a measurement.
{"film": "PtSi", "face": "PtSi(011)", "precursor": "Pt(acac)2", "co_reactants": ["Si2H6"], "abbreviations": {"Hacac": "acetylacetone (enol), C5H8O2", "acac": "acetylacetonate, C5H7O2"}, "about": "A calculated cycle of thermal atomic layer deposition (ALD), in growth on one face of the film itself, so it says nothing of nucleation on another material. Its values are calculated, and use a measurement only where they say so. The precursor and the process may never have been tried, and volatility wasn't calculated. * marks an adsorbed species, (g) a gas and (s) a solid. Formulas show which atoms are joined, and no multiple bonds.", "caveat": "In rev-vdW-DF2's tests of this slab with Cl, CO and an adatom, a finer k-mesh than the energies' moved an energy of adsorption by up to 0.02 eV (1.4%), and more held layers by 0.11 eV (9.7%), where the percentages are of those energies' mean size.", "series": ["Thermal ALD on PtSi(011) with Si2H6, in which the metal's precursor changes", "Thermal ALD on PtSi(011) from Pt(acac)2, in which the co-reactant changes", "Thermal ALD from Pt(acac)2 and Si2H6, in which the film or its face changes"], "conditions": "Pt(acac)2 at 10 Pa for 2 s, then Si2H6 at 100 Pa for 10 s, each followed by 5 s in vacuum.", "method": {"slab": "The slab was cut from the crystal at rev-vdW-DF2's lattice (a = 5.657, b = 3.626, c = 5.967 Å), and is 8.2 Å thick, with its lowest 50% of atoms held and Si outermost. In rev-vdW-DF2 it had the lowest surface energy of 37 endings of 9 low-index faces that aren't polar, each in its smallest cell, at chemical potentials midway between those of the film's equilibria with its two neighbouring solids.", "dft": "Plane-wave PAW DFT in our DFT code. Each adsorbed fragment and each step was calculated alone on a slab about 11 to 14 Å wide. Learned potentials proposed poses and paths, and rev-vdW-DF2 gave the structures and the adsorbates' harmonic vibrations. r²SCAN+rVV10, optB88-vdW and RPBE are single points on those. optB88-vdW is close kin to rev-vdW-DF2, so their agreement shows little. RPBE has no dispersion, and can leave a molecule unbound on those structures, which acts as a false barrier to its landing, so its kinetics means little for bulky precursors.", "network": "The steps were listed by rule: the loss of each ligand, the scissions of small fragments, chosen transfers of H and of ligands, and the ways to volatile products. A step outside that list may be faster. A metal complex or silane that any of our cycles doses is taken only in the pose in which it lands, even where a step makes it on the face. Some have a form that is lower by 0.2 to about 2 eV, so such a step can be far too slow. A larger ligand breaks down only by the one or two routes that a rough search with the learned potential PET-MAD found easiest, and takes H in one order. That choice matters: for one Ru precursor, adding other cycles' carbon fragments cut the growth 7 to 600 times, and the precursor's own deposition thousands of times.", "rates": "Harmonic transition-state theory, on the adsorbates' own modes less a saddle's lowest, with those under 50 cm⁻¹ raised to that, and ideal gases with their full entropy. There's no tunnelling, and equivalent paths count once. Diffusion and a molecule's landing in its adsorbed state are assumed to have no barrier. An atom joins or leaves a solid, with no barrier, as a bare adatom. On a flat face a lone one usually lies well above the solid, so the last ligand may leave more easily at a real step or island. A metal atom can also do so with one of the face's O, as at a kink, and in a further run with one halogen. Either can give etching, which may or may not be real. Where DFT's layers of a compound film's own elements, or of Al or Zn, gather into islands, atoms also pass straight between those and the solids, which can speed etching as well as growth, though a step's values are a lone adatom's. Other atoms first have to leave theirs.", "simulation": "Our own mean-field rate equations, with 15 sites a nm² and nothing fitted to measurements, ran from the clean face for up to 100 cycles. Residues can go on building up for thousands, so even a growth that isn't marked as still changing may later fall, or stop. By-products never return, one with a metal, Si or B but no C or H leaves no faster than its vapour pressure in that functional allows (where it isn't also a reactant, and the calculated solids and 100 Pa of O2 can make it up; RPBE's is often many powers of ten above the others', and can give false etching), and the face keeps its structure. In a cycle, residues stay on top and block the face, and a solid that their chemical potentials favour is only noted. The precursor was also run by itself, on the steps that all its cycles on this face share, and once more with its metal's carbides, nitrides, oxides and phosphides free to grow and one atomic layer of the film within reach. Any carbon of its own can also become graphite, with no barrier, in a third such run, and in no other. In those three its own O, and its N except on a nitride, are crowded as its other fragments are. No other solid has a surface of its own, so the model can miss the growth of an oxide that ends a real window. The cycles ended sooner only where they repeated exactly, or were very slow to integrate. Any others are marked as still changing if their deposit varied by over 5% plus 0.005 atoms a nm² in the last 30, unless they swing. A swing's mean can depend on the time steps. The metal and each calculated compound of the film's two elements can grow, with no barrier to nucleation or to mixing, though a bare metal atom reaches a compound only through its pure solid, and one atomic layer of the earlier film can react in each cycle, or in the whole of a reactant's run by itself. Many windows rest on that depth. Pt2Si3 is left out, as it's unstable to PtSi and Si at 300 °C in all four functionals. Si or B that nothing takes up stays adsorbed, so its dose limits itself by assumption. Bare foreign adatoms that are under 1e-20 a site name no solid, unless the face also holds islands of them, or bare carbon chains.", "crowding": "A fragment's binding weakens as in DFT's layers of it, or of one with the same two or more atoms other than H, and steeply beyond the densest, which a small cell can make too sharp for a large ligand. Any other, and NH3, is raised by the layer's spreading pressure times its van der Waals footprint, and if it's volatile by at most its binding. Any attraction in DFT's layers is left out, unless single atoms gather into islands. A gas with a calculated vapour pressure counts as volatile above 1e-4 Pa, a sharp switch that can itself start or stop the growth. Only this cycle's own layers lend their curves, so another cycle on this face may crowd the same fragment differently. A molecule that may lie on top of the layer takes almost no room, so one that evaporates slowly can pile up past a layer. A metal complex's saddle is raised as its reactants are, and any other by the mean of its two sides. There are no hydrogen bonds between unlike species, so NH3 and H2O are hindered too much. In 5678 of our rev-vdW-DF2 calculations of a fragment or a saddle in a layer of another, made after this rule was chosen, the mean rise was 0.52 eV, and 0.80 eV by this rule, whose mean error was 0.50 eV (77% of the rises' mean size). 40% of those layers were of O, CO, Cl or F, and 75% on pure metals. A full layer can jam, since a step's products need their whole size in it, which can give a false lack of growth. Growth can be very sensitive to those sizes: making one residue 7% smaller cut one cycle's a hundredfold, and giving fragments that differ only in H their own sizes, in place of one, moved some onsets by over 200 K, in several functionals alike. The model also assumes that H crowds only H, that bare metal atoms crowd only each other, that a co-reactant's own O, N, halogen, Si, B, Al or Zn species crowd only each other (but for O beside a halide or oxide precursor), and that all the rest crowd each other. In DFT's layers those groups do crowd each other. The assumption stands in for a real layer's defects and for reactions on top of it, so the groups' amounts can add up to more than a real face holds. One further run has a single group. Where a layer was calculated in two cells, and its lone fragment binds more strongly in the wider one than in the narrower, that gain is left out, as is any smaller repulsion."}, "checks_against_measurements": ["This model missed our pass mark against published processes (70% of each outcome right, and temperatures within 50 K, better than guessing their median and 75% in order). So did an earlier version, whose cases guided its changes. It ran at its own doses, on flat faces, and is fitted to no case, but wasn't built blind to any. Growth counted, self-limited or not, at any temperature that the paper tried, unless one foreign solid stayed favoured. The figures are rev-vdW-DF2's. Its new cases are too few for a pass. Of 6 processes that grew the metal, it grew it in 3, but all of those are just old cases with one more dose. In 6 that grew an oxide or a nitride, it grew no metal, but nothing else either. For 7 precursors, its temperatures of decomposition were a mean 219 K from the published ones (42% of the absolute temperature; +162 K with its sign), or 120 K (23%; +40 K) if their carbon can become graphite, against 85 K for guessing their median. Many of the published ones are only upper bounds, and one is disputed. On the old cases, which are no test of the changes, it grew the metal in 19 of the 24 that did (RPBE in 4, and rev-vdW-DF2 in 2 if every adsorbate crowds every other), and wrongly in 3 of the 11 that didn't. It was off by 78 K (16%; +58 K) in 18 lowest reported temperatures of growth, against 47 K for guessing, and by 267 K (50%; +255 K) in 8 of decomposition, or 126 K (24%; +37 K) with graphite, against 86 K. Temperatures outside 50 to 650 °C count as those ends, and without graphite 9 of the 15 precursors didn't decompose below 650 °C. Most of the processes that grew the metal burn the ligands of Ru, Rh or Ir, and none confirms the model's growth from a chloride, or of a silicide or an aluminide.", "Against the tabulated enthalpies of 26 whole reactions of 12 precursors (halides, carbonyls and RuO₄), for each molecule of precursor, the mean absolute error was 1.57 eV (47% of the mean size) in rev-vdW-DF2, 1.59 (47%) in r²SCAN+rVV10, 1.94 (57%) in optB88-vdW and 1.76 (52%) in RPBE. Every one was too far uphill in every method, so the methods' spread doesn't show this error. VASP repeated three of them in all but RPBE, and was a further 0.05 to 0.36 eV uphill (2% to 13% of the error). In rev-vdW-DF2, 93 differences between them of over 0.3 eV (5.1 on average) were 15% off, and 95% had the right sign. So rev-vdW-DF2 missed our pass mark (0.5 eV and 15%). For 3 that burn two precursors' ligands, the mean absolute error was 5.53 eV (8.9% of the mean size) in rev-vdW-DF2, 4.46 (7.1%) in r²SCAN+rVV10, 5.67 (9.1%) in optB88-vdW and 4.88 (7.8%) in RPBE. So rev-vdW-DF2 missed our pass mark (the same).", "Against 15 barriers of small molecules on Ru, Rh, Ir and NiAl, derived from measurements (three are those of functionals that match molecular beams, one of them RPBE), the mean absolute error was 0.41 eV (46% of the mean size) in rev-vdW-DF2, 0.50 (55%) in r²SCAN+rVV10, 0.35 (39%) in optB88-vdW and 0.16 (18%) in RPBE. On average rev-vdW-DF2 put the 7 from the gas 0.56 eV (77%) too low, the 5 splittings on the surface 0.29 eV (31%) too low and the 3 recombinations 0.28 eV (22%) too high. In rev-vdW-DF2, 29 differences between them of over 0.2 eV (0.87 on average) were 58% off, and 86% had the right sign. So rev-vdW-DF2 missed our pass mark (0.2 eV and 25%, with differences under 50% off and 85% right in sign). RPBE met it. Trends between faces are barely tested. No measured case had a halogen, a precursor or a large ligand, or was on Mo or a silicide.", "Against 9 binding energies of H, O and small molecules on Ru, Rh and Ir, derived from measurements, the mean absolute error was 0.33 eV (29% of the mean size) in rev-vdW-DF2, 0.49 (43%) in r²SCAN+rVV10, 0.33 (29%) in optB88-vdW and 0.29 (25%) in RPBE. In rev-vdW-DF2, all of them were too strong. RPBE's error is mostly that of NH₃ and two alkanes, which it binds too weakly or not at all. In rev-vdW-DF2, 7 differences between them of over 0.2 eV (0.61 on average) were 25% off, and 100% had the right sign. So rev-vdW-DF2 missed our pass mark (0.2 eV and 25%, with differences under 50% off and 85% right in sign). Trends between faces are barely tested. No measured case had a halogen, a precursor or a large ligand, or was on Mo or a compound."], "this_network": {"fragments": 66, "steps": {"with a saddle": 90, "with no saddle on their lowest proposed path": 2, "with an estimated top": 1, "dropped, since a fragment of theirs falls apart by itself": 1}, "layers": 15}, "how_steps_are_given": "Each functional's list is the reaction energy and the barrier (electronic, in eV), and log10 of the rate constant per second at 200, 300 and 400 °C. All are for the bare face, and count from reactants that lie apart, so crowding changes them. A rate is the constant times each reactant's coverage, and a landing's is for one site at its dose's pressure. The bonds and the prefactor are rev-vdW-DF2's, and the prefactor goes with the electronic barrier at 300 °C. The lists of fastest steps rank only scissions, chosen transfers and desorption, and not additions or most other reverse steps, which may be faster.", "cycle": {"simulation": "rev-vdW-DF2's at 400 °C", "outcome": "no growth of PtSi, with solid SiO2 favoured", "route": "A closed route for one unit of film, which doesn't run at any useful rate. It's pieced together from the commonest steps in any of that simulation's cycles, with a preference for taking up a co-reactant and for ordinary by-products.", "net": {"reaction": "Pt(acac)2(g) + 1/2 Si2H6(g) → PtSi(s) + 2 CH3C(O)CHCCH2(g) + 1/2 H2(g) + 2 H2O(g)", "electronic energy, and free energy at 200, 300 and 400 °C with each gas at 1 bar, in eV": {"rev-vdW-DF2": [0.73, -1.87, -2.38, -2.89], "r²SCAN+rVV10": [0.88, -1.73, -2.24, -2.75], "optB88-vdW": [0.96, -1.64, -2.15, -2.66], "RPBE": [0.4, -2.2, -2.71, -3.22]}, "agreement": "The functionals agree on the sign at 300 °C, where they differ by up to 0.56 eV, or 24% of its mean size.", "by_other_methods": {"about": "Enthalpy at 298 K, partly from measurement. The gases and the solid's free atoms are in each method, in Gaussians, with rev-vdW-DF2's vibrations. The atoms condense by their elements' measured enthalpies of sublimation (CRC Handbook, 2000), and a compound forms from its elements in rev-vdW-DF2. It has no spin–orbit coupling, whose lowering of a heavy atom would put deposition further downhill. No rate or simulation uses it. Against the tabulated enthalpies of 12 reductions of gaseous halides and oxides by H₂, the mean absolute error was 0.46 eV (20% of the mean size) in ωB97M-V, 0.55 (23%) in ωB97M(2) and 0.35 (15%) in CCSD(T). So ωB97M-V missed our pass mark (0.5 eV and 15%). On the 26 reactions by which the slabs' methods were checked, the mean absolute error was 0.72 eV (21% of the mean size) in ωB97M-V, 0.85 (25%) in ωB97M(2) and 0.32 (9.4%) in CCSD(T). On the 3 that burn ligands, the mean absolute error was 1.68 eV (2.7% of the mean size) in ωB97M-V, 1.68 (2.7%) in ωB97M(2) and 0.32 (2.1%) in CCSD(T) (on the 1 that gave a value). No scored case had Rh or Ir.", "enthalpy_at_25_°C_eV": {"CCSD(T)": -0.01, "ωB97M-V": -0.06, "ωB97M(2)": 0.43}}}, "doses": [{"dose": "Pt(acac)2", "sum": "Pt(acac)2(g) + Si* → PtSi(s) + 2 CH3C(O)CHCCH2(g) + 1/2 H2(g) + H* + 2 O*", "steps": [{"step": "Pt(acac)2(g) → Pt(acac)2*", "rev-vdW-DF2": [-2.11, 0.0, 3.6, 3.6, 3.5], "r²SCAN+rVV10": [-2.62, 0.0, 3.6, 3.6, 3.5], "optB88-vdW": [-2.31, 0.0, 3.6, 3.6, 3.5], "RPBE": [-0.41, 0.0, 2.7, 2.1, 1.7]}, {"step": "Pt(acac)2* → Pt(acac)* + acac*", "note": "Its top is the highest of several saddles.", "rev-vdW-DF2": [-3.31, 0.2, 9.6, 9.9, 10.1], "r²SCAN+rVV10": [-3.7, 0.18, 9.8, 10.1, 10.3], "optB88-vdW": [-3.17, 0.3, 8.6, 9.1, 9.4], "RPBE": [-2.72, 0.82, 3.0, 4.5, 5.5], "bonds_at_the_saddle": "Pt–O 2.01 Å", "log10_prefactor": 11.7}, {"step": "Pt(acac)* → Pt* + acac*", "rev-vdW-DF2": [0.43, 0.53, 7.5, 8.5, 9.2], "r²SCAN+rVV10": [0.45, 0.6, 6.8, 7.9, 8.7], "optB88-vdW": [0.39, 0.48, 8.0, 8.9, 9.6], "RPBE": [0.25, 0.52, 7.6, 8.6, 9.3], "bonds_at_the_saddle": "Pt–C 2.99 Å", "log10_prefactor": 13.2}, {"step": "acac* → CH3C(O)CHC(CH2)O* + H*", "times": "2", "rev-vdW-DF2": [-0.62, 0.39, 8.8, 9.3, 9.7], "r²SCAN+rVV10": [-0.81, 0.37, 9.1, 9.5, 9.9], "optB88-vdW": [-0.57, 0.42, 8.5, 9.1, 9.5], "RPBE": [-0.26, 0.7, 5.5, 6.6, 7.4], "bonds_at_the_saddle": "C–H 1.44 Å", "log10_prefactor": 12.8}, {"step": "CH3C(O)CHC(CH2)O* → CH3C(O)CHCCH2* + O*", "times": "2", "rev-vdW-DF2": [0.16, 1.34, -0.2, 2.3, 4.0], "r²SCAN+rVV10": [0.13, 1.38, -0.6, 2.0, 3.7], "optB88-vdW": [0.03, 1.33, 0.0, 2.5, 4.2], "RPBE": [-0.22, 1.09, 2.5, 4.5, 5.9], "bonds_at_the_saddle": "C–O 2.31 Å", "log10_prefactor": 14.1}, {"step": "CH3C(O)CHCCH2* → CH3C(O)CHCCH2(g)", "times": "2", "rev-vdW-DF2": [3.31, 3.31, -14.2, -8.3, -4.1], "r²SCAN+rVV10": [3.77, 3.77, -19.2, -12.4, -7.6], "optB88-vdW": [3.33, 3.33, -14.5, -8.5, -4.3], "RPBE": [2.27, 2.27, -3.2, 0.8, 3.6], "log10_prefactor": 20.8}, {"step": "2 H* → H2*", "times": "1/2", "rev-vdW-DF2": [1.66, -3.5, -0.6, 1.4], "r²SCAN+rVV10": [1.59, 1.9, -6.1, -2.7, -0.3], "optB88-vdW": [1.2, 1.7, -4.0, -1.0, 1.1], "RPBE": [1.2, 1.7, -3.9, -0.9, 1.2], "bonds_at_the_saddle": "H–H 0.98 Å", "log10_prefactor": 14.0}, {"step": "H2* → H2(g)", "times": "1/2", "rev-vdW-DF2": [0.05, 0.05, 11.8, 11.7, 11.6], "r²SCAN+rVV10": [0.05, 0.05, 11.8, 11.8, 11.7], "optB88-vdW": [0.07, 0.07, 11.6, 11.5, 11.5], "RPBE": [-0.01, 0.0, 12.4, 12.3, 12.1], "log10_prefactor": 12.2}, {"step": "Pt* → Pt(s)", "reaction_energy_eV": {"rev-vdW-DF2": -0.51, "r²SCAN+rVV10": -0.51, "optB88-vdW": -0.49, "RPBE": -0.42}}, {"step": "Pt(s) + Si* → PtSi(s)", "reaction_energy_eV": {"rev-vdW-DF2": -1.54, "r²SCAN+rVV10": -1.6, "optB88-vdW": -1.52, "RPBE": -1.53}}]}, {"dose": "Si2H6", "sum": "1/2 Si2H6(g) + H* + 2 O* → 2 H2O(g) + Si*", "steps": [{"step": "Si2H6(g) → Si2H6*", "times": "1/2", "rev-vdW-DF2": [-0.35, 0.0, 5.0, 5.0, 4.9], "r²SCAN+rVV10": [-0.37, 0.0, 5.0, 5.0, 4.9], "optB88-vdW": [-0.44, 0.0, 5.0, 5.0, 4.9], "RPBE": [0.22, 0.22, 0.3, 1.0, 1.5]}, {"step": "Si2H6* → SiH3SiH2* + H*", "times": "1/2", "rev-vdW-DF2": [-1.4, 0.25, 9.8, 10.1, 10.4], "r²SCAN+rVV10": [-1.71, 0.18, 10.5, 10.7, 10.9], "optB88-vdW": [-1.34, 0.33, 9.0, 9.5, 9.8], "RPBE": [-1.36, 0.28, 9.5, 9.9, 10.2], "bonds_at_the_saddle": "Si–H 1.71 Å", "log10_prefactor": 12.3}, {"step": "SiH3SiH2* → SiH2* + SiH3*", "times": "1/2", "rev-vdW-DF2": [-0.44, 0.71, 5.1, 6.4, 7.4], "r²SCAN+rVV10": [-0.54, 0.79, 4.4, 5.8, 6.8], "optB88-vdW": [-0.37, 0.82, 4.1, 5.5, 6.6], "RPBE": [-0.27, 0.89, 3.3, 4.9, 6.1], "bonds_at_the_saddle": "Si–Si 2.64 Å", "log10_prefactor": 12.7}, {"step": "SiH3* → SiH2* + H*", "times": "1/2", "rev-vdW-DF2": [-0.28, 0.72, 4.3, 5.6, 6.5], "r²SCAN+rVV10": [-0.41, 0.74, 4.1, 5.4, 6.3], "optB88-vdW": [-0.21, 0.81, 3.4, 4.8, 5.8], "RPBE": [-0.11, 0.95, 1.8, 3.5, 4.7], "bonds_at_the_saddle": "Si–H 1.77 Å", "log10_prefactor": 11.9}, {"step": "SiH2* → SiH* + H*", "rev-vdW-DF2": [-0.39, 0.61, 7.3, 8.3, 9.0], "r²SCAN+rVV10": [-0.42, 0.65, 6.9, 8.0, 8.7], "optB88-vdW": [-0.35, 0.68, 6.6, 7.7, 8.5], "RPBE": [-0.4, 0.62, 7.3, 8.3, 9.0], "bonds_at_the_saddle": "Si–H 1.89 Å", "log10_prefactor": 13.7}, {"step": "SiH* → Si* + H*", "rev-vdW-DF2": [-0.32, 0.44, 9.1, 9.8, 10.3], "r²SCAN+rVV10": [-0.53, 0.49, 8.6, 9.4, 9.9], "optB88-vdW": [-0.29, 0.46, 8.8, 9.6, 10.1], "RPBE": [-0.44, 0.46, 8.8, 9.6, 10.1], "bonds_at_the_saddle": "Si–H 1.93 Å", "log10_prefactor": 13.6}, {"step": "H* + O* → OH*", "times": "2", "rev-vdW-DF2": [-0.42, 1.13, 1.7, 3.7, 5.2], "r²SCAN+rVV10": [-0.37, 1.33, -0.3, 2.0, 3.7], "optB88-vdW": [-0.32, 1.24, 0.6, 2.8, 4.4], "RPBE": [-0.47, 1.14, 1.7, 3.7, 5.1], "bonds_at_the_saddle": "O–H 1.67 Å", "log10_prefactor": 13.7}, {"step": "OH* + H* → H2O*", "times": "2", "rev-vdW-DF2": [1.58, 1.87, -7.1, -3.7, -1.3], "r²SCAN+rVV10": [1.81, 2.12, -9.7, -5.8, -3.1], "optB88-vdW": [1.65, 1.97, -8.1, -4.5, -2.0], "RPBE": [1.65, 2.0, -8.4, -4.8, -2.2], "bonds_at_the_saddle": "O–H 1.25 Å", "log10_prefactor": 12.8}, {"step": "H2O* → H2O(g)", "times": "2", "rev-vdW-DF2": [0.53, 0.53, 10.4, 11.2, 11.7], "r²SCAN+rVV10": [0.71, 0.71, 8.5, 9.7, 10.4], "optB88-vdW": [0.5, 0.5, 10.7, 11.5, 12.0], "RPBE": [0.16, 0.16, 13.0, 13.1, 13.1], "log10_prefactor": 15.9}]}]}, "competing_reactions": {"fastest_steps_of_each_reactant_and_ligand": {"Pt(acac)2*": [{"step": "Pt(acac)2* → Pt(acac)* + acac*", "values": "as above"}, {"step": "Pt(acac)2* → Pt(CH3C(O)CHC(CH2)O)(acac)* + H*", "rev-vdW-DF2": [-2.68, 0.94, 2.6, 4.0, 5.0], "r²SCAN+rVV10": [-3.15, 0.92, 2.8, 4.2, 5.2], "optB88-vdW": [-2.63, 1.07, 1.3, 2.9, 4.1], "RPBE": [-2.43, 1.63, -4.7, -2.0, -0.1], "bonds_at_the_saddle": "C–H 1.59 Å", "log10_prefactor": 12.3}, {"step": "Pt(acac)2* + H* → Pt(acac)* + Hacac*", "note": "Its top is the highest of several saddles.", "rev-vdW-DF2": [-2.72, -1.0, 1.2, 2.7], "r²SCAN+rVV10": [-2.95, 1.38, -2.6, -0.2, 1.6], "optB88-vdW": [-2.54, 1.33, -2.1, 0.3, 1.9], "RPBE": [-2.01, 1.97, -8.9, -5.3, -2.8], "bonds_at_the_saddle": "Pt–O 2.03 Å, O–H 2.60 Å", "log10_prefactor": 12.0}, {"step": "Pt(acac)2* → Pt(acac)2(g)", "rev-vdW-DF2": [2.11, 2.11, -4.2, -0.4, 2.3], "r²SCAN+rVV10": [2.62, 2.62, -9.6, -4.8, -1.5], "optB88-vdW": [2.31, 2.31, -6.3, -2.1, 0.8], "RPBE": [0.41, 0.41, 13.0, 13.1, 13.1], "log10_prefactor": 18.2}], "Si2H6*": [{"step": "Si2H6* → Si2H6(g)", "rev-vdW-DF2": [0.35, 0.35, 11.6, 12.1, 12.4], "r²SCAN+rVV10": [0.37, 0.37, 11.4, 11.9, 12.2], "optB88-vdW": [0.44, 0.44, 10.6, 11.3, 11.7], "RPBE": [-0.22, 0.0, 13.0, 13.1, 13.1], "log10_prefactor": 15.2}, {"step": "Si2H6* → SiH3SiH2* + H*", "values": "as above"}, {"step": "Si2H6* → 2 SiH3*", "rev-vdW-DF2": [-1.56, 0.55, 6.4, 7.4, 8.1], "r²SCAN+rVV10": [-1.85, 0.48, 7.1, 8.0, 8.6], "optB88-vdW": [-1.5, 0.64, 5.4, 6.5, 7.4], "RPBE": [-1.53, 0.73, 4.5, 5.8, 6.7], "bonds_at_the_saddle": "Si–Si 2.54 Å", "log10_prefactor": 12.2}], "acac*": [{"step": "acac* → CH3C(O)CHC(CH2)O* + H*", "values": "as above"}]}, "the_precursor_alone": {"about": "One dose and purge of the precursor on the clean face at 400 °C, in rev-vdW-DF2's simulation.", "gases_given_off_less_taken_up_per_nm2": {"H2(g)": 3.3, "Pt(acac)2(g)": -1.7, "CH3C(O)CHCCH2(g)": 1.4, "CH2CCHCCH(g)": 0.72, "CH2CHCHCCH2(g)": 0.052, "H2O(g)": 0.0069}, "left_on_each_nm2": {"O*": 3.7, "CH2C(O)CHC(CH2)O*": 0.83, "CHCCHCCH*": 0.4, "H*": 0.21, "OH*": 0.21, "CH2CCHCCH*": 0.079}, "one_of_its_routes": "5 PtSi(s) + Pt(acac)2(g) → Pt6Si5(s) + 2 CH3C(O)CHCCH2(g) + H2(g) + 2 O*", "steps": [{"step": "Pt(acac)2(g) → Pt(acac)2*", "values": "as above"}, {"step": "Pt(acac)2* → Pt(acac)* + acac*", "values": "as above"}, {"step": "Pt(acac)* → Pt* + acac*", "values": "as above"}, {"step": "acac* → CH3C(O)CHC(CH2)O* + H*", "times": "2", "values": "as above"}, {"step": "CH3C(O)CHC(CH2)O* → CH3C(O)CHCCH2* + O*", "times": "2", "values": "as above"}, {"step": "CH3C(O)CHCCH2* → CH3C(O)CHCCH2(g)", "times": "2", "values": "as above"}, {"step": "2 H* → H2*", "values": "as above"}, {"step": "H2* → H2(g)", "values": "as above"}, {"step": "Pt* → Pt(s)", "values": "as above"}, {"step": "6 PtSi(s) → Pt6Si5(s) + Si*", "reaction_energy_eV": {"rev-vdW-DF2": 0.8, "r²SCAN+rVV10": 0.7, "optB88-vdW": 0.73, "RPBE": 0.7}}, {"step": "Pt(s) + Si* → PtSi(s)", "values": "as above"}]}, "by_thermodynamics": {"about": "Each reactant's most favourable overall reaction by itself or with the film, whatever its rate, among the calculated solids and this network's gases, by rev-vdW-DF2's free energy at 300 °C.", "Pt(acac)2": {"reaction": "5 PtSi(s) + Pt(acac)2(g) → 3 Pt2Si(s) + 2 SiO2(s) + 13/2 C(s) + 7/2 CH4(g)", "electronic energy, and free energy at 200, 300 and 400 °C with each gas at 1 bar, in eV": {"rev-vdW-DF2": [-13.15, -14.18, -14.36, -14.52], "r²SCAN+rVV10": [-14.5, -15.54, -15.71, -15.87], "optB88-vdW": [-13.81, -14.85, -15.02, -15.18], "RPBE": [-11.57, -12.6, -12.78, -12.94]}, "agreement": "The functionals agree on the sign at 300 °C, where they differ by up to 2.93 eV, or 20% of its mean size."}, "Si2H6": {"reaction": "Si2H6(g) → 2 Si(s) + 3 H2(g)", "electronic energy, and free energy at 200, 300 and 400 °C with each gas at 1 bar, in eV": {"rev-vdW-DF2": [-0.58, -1.56, -1.74, -1.92], "r²SCAN+rVV10": [-0.48, -1.46, -1.64, -1.82], "optB88-vdW": [-0.52, -1.49, -1.67, -1.86], "RPBE": [-0.12, -1.1, -1.28, -1.46]}, "agreement": "The functionals agree on the sign at 300 °C, where they differ by up to 0.46 eV, or 29% of its mean size."}}, "decomposition_in_the_gas": {"method": "Single points in Gaussian bases in our DFT code, on PBE0-D3(BJ) structures, for the single steps that a search with the learned potential OrbMol-v2 found likeliest. Saddles have transition-state theory's rates, and bonds that break without one a ceiling, from rejoining at every collision. The rates are for 10 Pa of the vapour in 100 Pa of N2, and are forward ones alone, so less is lost where the products rejoin. Surfaces, chains and routes of several steps aren't counted, and can be far faster. Against 5 measured rates of silanes' and aluminium alkyls' eliminations at high pressure, the rates were off by a mean factor of 18.1 in ωB97M-V, 19.8 in PBE0-D3(BJ) and 86.0 in r²SCAN-D4. As free-energy barriers, in ωB97M-V, 8 differences between them of over 0.2 eV (0.68 on average) were 29% off, and 100% had the right sign. So ωB97M-V missed our pass mark (tenfold, with differences under 50% off and 85% right in sign). No transition metal's rate was checked, nor the slowing at low pressure. These rates aren't in the simulation.", "Pt(acac)2": {"fastest_at_400_°C": "Pt(acac)2 → Pt(acac)(CH3) + CH3C(O)CHCO", "log10 of a ceiling on the calculated channels' forward rate per second at 200, 300 and 400 °C": {"ωB97M-V": [-11.1, -5.2, -1.1], "PBE0-D3(BJ)": [-12.0, -6.0, -1.7], "r²SCAN-D4": [-11.6, -5.7, -1.6], "ωB97M(2)": [-12.4, -6.3, -2.0], "CCSD(T)": [-11.7, -5.7, -1.5]}}, "Si2H6": {"fastest_at_400_°C": "Si2H6 → SiH4 + SiH2", "doubts": ["Some of these results are doubtful; see the notes after them."], "log10 of the calculated channels' forward rate per second at 200, 300 and 400 °C": {"ωB97M-V": [-7.6, -3.8, -1.2], "PBE0-D3(BJ)": [-9.8, -5.4, -2.5], "r²SCAN-D4": [-9.9, -5.5, -2.6], "ωB97M(2)": [-8.0, -4.1, -1.5], "CCSD(T)": [-8.0, -4.1, -1.5]}, "notes_on_the_results": {"doubts": ["This molecule is one of the check's. At 327 °C and high pressure, ωB97M-V's rate for single molecules is 25 times too fast."]}}}}, "simulated_growth": {"about": "Simulated every 25 °C. Growth is the metal's atoms a nm² in the last cycle, and counts from 0.15. It's unlimited, as in chemical vapour deposition, if it's over 30 or if a dose of the precursor by itself still deposits over a quarter as much after 200 to 1,900 s of it, on the shared steps, which lack any traps or routes that this cycle's add. That deposit may then still be changing, by tenfold or more. What one reactant deposits otherwise is named at about that share, and etching is a net loss of the metal. Such rates assume an endless supply of gas. Self-limited growth needn't be saturated, since the cycle may clear the residues that stop a reactant by itself. A window is where growth is self-limited, the metal's share of the deposit is within 9 at.% of the film's, the precursor doesn't go on depositing with its residues, and no foreign solid is named. One is named only if it's favoured at the end of every dose (in unlimited growth, of the precursor's), among the elements and the incomplete set of compounds, nearly all binary, that were calculated. The face also has to hold over one atom a nm² of each of its foreign elements, even if only in whole ligands, so a solid may be favoured within a window too. Of several, the one that gains most for each of its atoms is named, though another may be more stable. All four functionals put every checked deposition from a halide, a carbonyl or RuO4 too far uphill, by about half of its enthalpy's mean size, so a lack of growth, or etching, may be false even where they agree.", "doubt": "The precursor's carbon has no sink in the model's main runs, so any that stays shuts the face, and limits the growth by assumption. A lack of deposition by the precursor alone, or a window's upper end, is therefore no sign that it's stable. In the other limit, if its carbon can also become graphite with no barrier, which may be too easy, the precursor alone still stops up to 650 °C in rev-vdW-DF2. Other residues, or fragments that don't reach bare C, can still shut the face, so that is no sign of stability either. Near or below the simulated amounts of O* and Si*, DFT's layers rebuild the face or react, so their saturation is unsure, and a real face may go on reacting.", "rev-vdW-DF2": {"outcomes": {"50 to 650 °C": "no growth of PtSi, with solid SiO2 favoured"}, "°C": [100, 150, 200, 250, 300, 350, 400], "Pt in a cycle": [0, 0, 0, 0, 0, 0, 0], "Si in a cycle": [0, 0, 0, 0, 0, 0, 0], "Pt from the precursor alone, with no sink for its carbon": [0, 0, 0, 0, 0, 0, 0], "Pt from the precursor alone, if its residues can form solids, and its carbon graphite, with no barrier": [0, 0, 0, 0, 0, 0, 0], "C left in broken ligands by its first dose": [14, 14, 13, 13, 13, 11, 6.7], "at_400_°C_where_the_cycles_give_no_growth": {"left_on_each_nm2": {"Si*": 16, "O*": 10, "CH2C(O)CHC(CH2)O*": 0.19}, "most_limiting_step": "CH3C(O)CHC(CH2)O* → CH3C(O)CHCCH2* + O*, in the dose and purge of Si2H6. Its barrier on the bare face is 1.34 eV. Made ten times faster both ways, it raises the growth a few cycles later from 4.6e-05 to 7.9e-05, the most of 2 tried that pile up no residue. Over the last 20 of 200 more cycles the mean growth is 0.00017 with that haste, and 1.2e-05 without."}}, "r²SCAN+rVV10": {"outcomes": {"50 to 650 °C": "no growth of PtSi, with solid SiO2 favoured"}, "°C": [100, 150, 200, 250, 300, 350, 400], "Pt in a cycle": [0, 0, 0, 0, 0, 0, 0], "Si in a cycle": [0, 0, 0, 0, 0, 0, 0], "Pt from the precursor alone, with no sink for its carbon": [0, 0, 0, 0, 0, 0, 0], "Pt from the precursor alone, if its residues can form solids, and its carbon graphite, with no barrier": [0, 0, 0, 0, 0, 0, 0], "C left in broken ligands by its first dose": [19, 17, 16, 15, 14, 14, 11], "at_400_°C_where_the_cycles_give_no_growth": {"left_on_each_nm2": {"Si*": 16, "O*": 7.2, "CH2C(O)CHC(CH2)O*": 1.5}, "most_limiting_step": "The face is still slowly filling with O, of which the doses remove less than they bring."}}, "optB88-vdW": {"outcomes": {"50 to 650 °C": "no growth of PtSi, with solid SiO2 favoured"}, "°C": [100, 150, 200, 250, 300, 350, 400], "Pt in a cycle": [0, 0, 0, 0, 0, 0, 0], "Si in a cycle": [0, 0, 0, 0, 0, 0, 0], "Pt from the precursor alone, with no sink for its carbon": [0, 0, 0, 0, 0, 0, 0], "Pt from the precursor alone, if its residues can form solids, and its carbon graphite, with no barrier": [0, 0, 0, 0, 0, 0, 0], "still_changing_in_the_last_cycle": "300 °C", "C left in broken ligands by its first dose": [19, 17, 16, 14, 13, 10, 5.0], "at_400_°C_where_the_cycles_give_no_growth": {"left_on_each_nm2": {"Si*": 16, "O*": 11, "CH2C(O)CHC(CH2)O*": 0.068}, "most_limiting_step": "None was found within a few cycles, but making CH3C(O)CHC(CH2)O* → CH3C(O)CHCCH2* + O* ten times faster both ways helps later. Over the last 20 of 200 more cycles the mean growth is 3.4e-05 with that haste, and 3.8e-06 without. No other step was followed so long."}}, "RPBE": {"outcomes": {"50 to 650 °C": "no growth of PtSi"}, "°C": [100, 150, 200, 250, 300, 350, 400], "Pt in a cycle": [0, 0, 0, 0, 0, 0, 0], "Si in a cycle": [0, 0, 0, 0, 0, 0, 0], "Pt from the precursor alone, with no sink for its carbon": [0, 0, 0, 0, 0, 0, 0], "Pt from the precursor alone, if its residues can form solids, and its carbon graphite, with no barrier": [0, 0, 0, 0, 0, 0, 0], "C left in broken ligands by its first dose": [0, 0, 0, 0, 0, 0, 0], "at_400_°C_where_the_cycles_give_no_growth": {"left_on_each_nm2": {"Si*": 11}, "most_limiting_step": "Pt(acac)2* → Pt(acac)* + acac*, in the dose and purge of Pt(acac)2. Its barrier on the bare face is 0.82 eV. Made ten times faster both ways, it raises the growth a few cycles later from 3.1e-05 to 0.00031, the most of 18 tried that pile up no residue. Over the last 20 of 200 more cycles the mean growth is 0.00027 with that haste, and 3.1e-05 without."}}, "rev-vdW-DF2, if every adsorbate crowds every other": {"50 to 400 °C": "no growth of PtSi, with solid SiO2 favoured", "425 to 475 °C": "self-limited growth, with solid SiO2 favoured", "500 to 525 °C": "no growth of PtSi, with solid SiO2 favoured", "550 to 650 °C": "no growth of PtSi"}}, "one_simulated_cycle": {"about": "Cycle 100 of rev-vdW-DF2's simulation at 400 °C, on each nm². Only the largest amounts are given.", "doses": [{"dose": "Pt(acac)2", "gases_given_off_less_taken_up": {}, "left_after_its_purge": {"Si*": 16, "O*": 10, "CH2C(O)CHC(CH2)O*": 0.19}, "change_in_solids": {}}, {"dose": "Si2H6", "gases_given_off_less_taken_up": {}, "left_after_its_purge": {"Si*": 16, "O*": 10, "CH2C(O)CHC(CH2)O*": 0.19}, "change_in_solids": {}}]}, "simulated_window_up_to_400_°C": {"rev-vdW-DF2": "none", "r²SCAN+rVV10": "none", "optB88-vdW": "none", "RPBE": "none", "agreement": "No functional has one.", "rev-vdW-DF2, if every adsorbate crowds every other": "none"}}